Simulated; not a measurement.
{"formula": "InGa3P4", "space_group": "P-43m", "property": "elastic stiffness", "method": {"name": "r²SCAN, from the stresses under strains of about 1% with the atoms relaxed, at 0 K", "program": "dft", "known_error": "In our tests of r²SCAN on semiconductors and insulators without moments, the bulk modulus was typically 6% from the measured one (167 crystals), and the shear modulus 4%, mostly too high (57)."}, "notes": ["The constants are the independent ones, in Voigt's notation.", "The first three moduli are a polycrystal's, as Hill's means of Reuss's and Voigt's bounds, and they give the sound speeds and the Debye temperature. The hydrostatic bulk modulus is a single crystal's, in the limit of zero pressure. The minimum conductivity is Cahill's estimate of what vibrations alone would carry in the same solid fully disordered, at high temperature, and isn't the crystal's.", "An elastically stable crystal can still have unstable vibrations.", "The remaining notes are on the crystal's structure and ground state.", "The gap in r²SCAN is typically 20 to 30% too narrow, by our tests."], "structure": {"cell": {"a": 5.566}, "sites": [["In", "1a", 0, 0, 0], ["Ga", "3c", 0, 0.5, 0.5], ["P", "4e", 0.2602, 0.2602, 0.2602]], "relaxed_in": "r²SCAN", "starting_structure": "an ordered model of a disordered alloy, made by putting other elements into a structure from the Materials Project or the Crystallography Open Database and relaxing it with the learned potential PET-OMat"}, "values": {"bulk_modulus_GPa": 81.7, "shear_modulus_GPa": 49.6, "young_modulus_GPa": 124, "poisson_ratio": 0.25, "elastically_stable": true, "elastic_constants_GPa": {"C11": 128, "C12": 58.6, "C44": 63.2}, "density_g_per_cm3": 4.31, "hydrostatic_bulk_modulus_GPa": 81.7, "bulk_modulus_bounds_GPa": [81.7, 81.7], "shear_modulus_bounds_GPa": [47.5, 51.8], "universal_anisotropy_index": 0.45, "bulk_over_shear_modulus": 1.65, "young_moduli_along_x_y_z_GPa": [91.0, 91.0, 91.0], "linear_compressibilities_along_x_y_z_per_TPa": [4.08, 4.08, 4.08], "longitudinal_sound_speed_km_per_s": 5.86, "transverse_sound_speed_km_per_s": 3.39, "mean_sound_speed_km_per_s": 3.77, "debye_temperature_K": 403, "minimum_lattice_thermal_conductivity_W_per_m_K": 0.91}, "ground_state": {"method": "r²SCAN", "program": "dft", "energy_above_hull_meV_per_atom": 25, "magnetic_order": "none"}, "run_times": {"this_property": ["r²SCAN relaxation in a fixed cell for the elastic constants, 2 runs (8 atoms, 108 k-points): 17 s (4 steps) and 22 s (5 steps) on 4 vCPUs (AMD EPYC)."]}}